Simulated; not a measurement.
{"formula": "La3YBi4", "space_group": "Cmmm", "property": "relaxed structure and formation energy", "method": {"name": "r²SCAN+rVV10", "program": "our DFT code"}, "notes": ["A learned potential took the relaxation's first steps, and DFT finished it. No distortion of lower symmetry was looked for, except any that an order of spins or orbitals brings, so the crystal may be unstable against one.", "The values with spin–orbit coupling rest on a further run, with no atom moved. All the others leave it out. In our tests on six compounds, our DFT code and VASP differed by 0.01 eV per atom on average in the coupling's effect on the formation energy.", "The hull is built from a list of measured and predicted phases of these elements, in the same method. Most of those were relaxed by a learned potential and then loosely by DFT, which in a few left the potential's cell as it was.", "In our tests the cohesive energies of 22 transition metals missed by 0.4 eV per atom on average, and a compound carries its elements' errors in proportion.", "Without spin–orbit coupling, which lowers free atoms of Tl, Pb, Bi and Po, the cohesive energy is too high.", "The states at the Fermi level are averaged over about 0.1 eV.", "A label such as La1 counts that element's sites, in the structure's order.", "The formation energy is relative to double hcp La, hcp Y (ferromagnetic in r²SCAN+rVV10, unlike the real metal; the moments lower that metal by about 40 meV per Y atom) and rhombohedral Bi."], "values": {"formation_energy_eV_per_atom": -1.253, "energy_above_hull_meV_per_atom": 11, "cohesive_energy_eV_per_atom": 4.66, "band_gap_eV": 0.0, "states_at_fermi_level_per_eV_per_atom": 0.09, "unenhanced_sommerfeld_coefficient_mJ_per_K2_per_mol_of_atoms": 0.22, "density_g_per_cm3": 7.94, "volume_Å3_per_atom": 35.06, "magnetic_order": "none", "formation_energy_with_spin_orbit_eV_per_atom": -1.242, "band_gap_with_spin_orbit_eV": 0.0, "states_at_fermi_level_with_spin_orbit_per_eV_per_atom": 0.14, "dimensions_of_bonding": 3, "is_polar": false, "nearest_neighbours_Å": {"Y–Bi": 3.22, "La–Bi": 3.27}, "neighbours": {"La1": "6 Bi at 3.33 Å [octahedron]", "La2": "6 Bi at 3.27 Å [octahedron]", "Y": "6 Bi at 3.22 Å [octahedron]", "Bi1": "2 Y at 3.22 Å and 4 La (2 at 3.27 and 2 at 3.33 Å)", "Bi2": "1 Y at 3.22 Å and 5 La (4 at 3.27 and 1 at 3.33 Å)"}, "lowest_mixture_of_other_formulas": [{"formula": "LaBi", "space_group": "Fm-3m", "share_of_atoms": 0.75, "formation_energy_eV_per_atom": -1.305, "structure_is_from": "the Materials Project"}, {"formula": "YBi", "space_group": "Fm-3m", "share_of_atoms": 0.25, "formation_energy_eV_per_atom": -1.141, "structure_is_from": "the Materials Project"}], "energy_above_that_mixture_meV_per_atom": 11}, "structure": {"cell": {"a": 9.253, "b": 13.09, "c": 4.631}, "sites": [["La", "2a", 0, 0, 0], ["La", "4f", 0.25, 0.25, 0.5], ["Y", "2b", 0.5, 0, 0], ["Bi", "4h", 0.2583, 0, 0.5], ["Bi", "4i", 0, 0.2542, 0]], "relaxed_in": "r²SCAN+rVV10", "before_relaxation": {"source": "a calculated one from the Alexandria database", "space_group": "Cmmm", "cell": {"a": 9.297, "b": 13.152, "c": 4.658}, "sites": [["La", "2a", 0, 0, 0], ["La", "4f", 0.25, 0.25, 0.5], ["Y", "2b", 0.5, 0, 0], ["Bi", "4h", 0.2578, 0, 0.5], ["Bi", "4i", 0, 0.254, 0]]}}, "notes_on_the_results": {"notes": ["Another structure of this formula, one from Alexandria in space group P2/c, lies 1 meV per atom below the crystal, which counts as a tie, and has nearly the same volume.", "No lower state came from starting with parallel spins.", "It has no gap, as the valence and conduction bands overlap, by at least 0.37 eV.", "With spin–orbit coupling it has no gap, as the valence and conduction bands overlap by at least 0.84 eV. Without it there is none, as they overlap by at least 0.37 eV. The two overlaps come from different k-points, so a change in them needn't all be the coupling's."], "on_the_method": {"known_error": "On compounds with a large volume per atom in our tests, it missed measured formation enthalpies by 0.06 eV per atom and volumes by 1.7% on average. Its competing phases and elements may have used any of our builds. Put on one zero, their energies agreed within 0.13 meV per atom in nine of ten, but about one magnetic run in fifty ended in another state."}}, "run_times": {"relaxation_and_ground_state": ["The learned potential PET-MAD, first guess at the structure, which DFT may not use (8 atoms): 11 s on 4 vCPUs (Intel Xeon).", "Our DFT code, r²SCAN+rVV10 single point, 4 runs (8 atoms): from 11 s (32 k-points, spin-polarised) to 18 s (120 k-points, spin-polarised, light settings) on 4 vCPUs (AMD EPYC), summing to 57 s.", "Our DFT code, r²SCAN+rVV10 relaxation, 2 runs (8 atoms): 11 s (128 k-points, 5 steps) and 17 s (324 k-points, 4 steps) on 16 vCPUs (AMD EPYC).", "Our DFT code, r²SCAN+rVV10 single point with band energies, 2 runs (8 atoms, 144 k-points): 12 s (bands at 150 k-points) and 18 s (bands at 454 k-points) on 16 vCPUs (AMD EPYC).", "Our DFT code, r²SCAN+rVV10 single point with band energies (8 atoms, 144 k-points, bands at 8 k-points): 15 s on 4 vCPUs (AMD EPYC).", "Our DFT code, r²SCAN+rVV10 single point with density of states (8 atoms, 105 k-points, 840-point k-mesh for the density of states): 12 s on 16 vCPUs (AMD EPYC).", "Our DFT code, r²SCAN+rVV10+SOC single point with density of states (8 atoms, 105 k-points, 840-point k-mesh for the density of states): 36 s on 16 vCPUs (AMD EPYC).", "Our DFT code, r²SCAN+rVV10+SOC single point with band energies (8 atoms, 105 k-points, bands at 12 k-points): 16 s on 16 vCPUs (AMD EPYC).", "Together these used 38 vCPU-minutes."]}}